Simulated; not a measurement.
{"title": "First ligand exchange, on amorphous Si₃N₄ with 4.3 NH₂ and 4.3 NH per nm²: Hf(NMe₂)₄ binds at N–H and loses NMe₂ as HNMe₂", "sort": "first ligand exchange", "process": "Steps of this sort occur in a precursor's half-cycle of atomic layer deposition. These molecules and this surface are one of many combinations that were calculated for comparison, and need not be a working process.", "equation": "N–H* + Hf(NMe₂)₄ → N–Hf(NMe₂)₃* + HNMe₂", "notation": "A star marks what is bound to the surface. NMe₂ is dimethylamido.", "surface": "amorphous Si₃N₄ with 4.3 NH₂ and 4.3 NH per nm²", "molecules": ["Hf(NMe₂)₄, tetrakis(dimethylamido)hafnium (TDMAH)", "HNMe₂, dimethylamine"], "series": [{"series": "on several surfaces: Hf(NMe₂)₄ binds at X–H and loses NMe₂ as HNMe₂", "what_changes": "the surface", "here": "amorphous Si₃N₄ with 4.3 NH₂ and 4.3 NH per nm²"}, {"series": "on amorphous Si₃N₄ with 4.3 NH₂ and 4.3 NH per nm²: M(NMe₂)₄ binds at N–H and loses NMe₂ as HNMe₂", "what_changes": "the central atom M", "here": "Hf"}, {"series": "on amorphous Si₃N₄ with 4.3 NH₂ and 4.3 NH per nm²: HfL₄ binds at N–H and loses L as HL", "what_changes": "the ligand L", "here": "NMe₂"}], "method": {"slab": "The slab was cut from a glass that learned NEP potentials quenched from the melt, and that r²SCAN+rVV10 relaxed to zero stress. Its lower part is held, and the cut bonds there are capped with H. The learned PET-MAD-S 1.6 annealed both the glass and the slab's top, and r²SCAN+rVV10 then chose among several forms. This is one patch of 1.2 nm² of one glass, whose sites differ from each other and from other patches'. Its top has tetrahedra that share an edge, which may be unusually reactive. For this record DFT relaxed all but the 39 held atoms of the slab's 105 (Si₃₁N₄₆H₂₈), in a periodic cell of 10.73 by 10.87 Å at 87° (1.16 nm²) that is 27.5 Å high.", "dft": "Plane-wave PAW DFT in our DFT code, with a cutoff of 510 eV (around which the plane waves fade out), the Γ point alone, Gaussian smearing of 0.01 eV and a dipole correction. Each gas is one molecule in a box, at the same cutoff. Structures were converged on r²SCAN+rVV10's own forces, to 0.03 eV/Å unless a doubt says otherwise, by our optimiser, in which a learned potential only chooses the next point. Each energy is then a single point with a search for lower electronic states, magnetic ones included. The values in HSE06-D3(BJ), rev-vdW-DF2, RPBE and ωB97M-V are such single points on r²SCAN+rVV10's structures, and not those methods' own minima or saddles. RPBE has no dispersion term, so can put a state that dispersion binds, as it does a large adsorbed molecule, far too high.", "search": "Paths were searched with the potential PET-MAD (PET-MAD-S 1.6, learned from r²SCAN without spin), with D3(BJ) added. From 24 choices of reacting atoms it relaxed 224 poses with the bonds half made, tried to climb from 32 of them to saddles, and drove the bonds from 20 other starts, and found 45 paths, repeats included. The choices were of these sorts: at an NH₂ bonded to one Si, with that group's own hydrogen; at an NH bonded to two Si, with that group's own hydrogen; at an NH₂ bonded to one Si, with the proton of a neighbour, an NH₂ bonded to one Si; at an NH₂ bonded to one Si, with the proton of a neighbour, an NH bonded to two Si; at an NH bonded to two Si, with that group's own hydrogen, from a start that also touches an NH₂ bonded to one Si; at an NH₂ bonded to one Si, with that group's own hydrogen, from a start that also touches an NH bonded to two Si; at an NH₂ bonded to one Si, with that group's own hydrogen, from a start that also touches an NH₂ bonded to one Si. A second learned potential made 192 further searches for saddles and relaxed 200 poses of the adsorbed gas. 8 of the lowest paths were then tried in DFT. The record gives one that runs downhill from the gas if there is one, and otherwise the lowest, preferring those without side reactions. Each saddle has a negative curvature in DFT, and was followed down on both sides. A lower path, or another reaction altogether, may exist. Any barrier between the gas and the path's start wasn't searched for in DFT.", "zero_point_terms": "They are harmonic, from the vibrations of 15 atoms at and around the reacting bonds, with all the others held. Each is for r²SCAN+rVV10's own states, and needn't suit a method whose value is between others. None is given for a value whose free molecule isn't wholly among those atoms.", "warnings": "The optimiser's points go through the program's interface for dynamics, which can warn of a trajectory's energy whenever the search jumps to an unrelated structure. A real change of electronic state at a given structure shows against its single point, and is then listed as a doubt."}, "known_errors": ["This sort of step missed our check against measurements. Against 4 measured apparent activation energies, of silanes with silica's OH and of water with Al–CH₃, with zero-point terms added, r²SCAN+rVV10 was off by 0.27 eV on average (31% of their mean size), and too low in 2. On the same structures the error was 0.26 eV (30%) in HSE06-D3(BJ), 0.28 eV (33%) in rev-vdW-DF2, 0.48 eV (56%) in RPBE. Of 5 differences over 0.3 eV between those cases, r²SCAN+rVV10 had the right sign in 3, and was off by 0.45 eV (55%) on average. One reference was measured in supercritical CO₂, and one is our slope through two measured rates. No barrier of a metal precursor, or on a nitride, was checked. As a rough test of energies, one molecule's ligand exchanges in r²SCAN+rVV10 released this share of a whole cycle's measured heat, which includes the film's condensation: 72% for Al₂O₃.", "In 97 random steps of this kind, searched with one potential, a second search with twice the tries found a path more than 0.1 eV lower, or one with no barrier, in 16, where barriers averaged 0.9 eV. Three slower ones hadn't ended, and neither search can find a mechanism that wasn't among its routes.", "On our structures, mostly of non-metals, VASP's single points repeated 133 of r²SCAN+rVV10's barriers to 0.008 eV on average (1% of their mean size), and 159 reaction energies to 0.012 eV (1%). A finer k-mesh moved such values by under 0.01 eV on average (under 1%), and by 0.17 eV at most.", "Energies are electronic ones, extrapolated to no smearing, with no zero-point, thermal or entropy terms and no spin–orbit coupling. They hold for this slab and coverage, and the slab's size wasn't varied for this case."], "doubts": ["Some of these results are doubtful; see the notes after them."], "reacting_bonds": {"site_and_mechanism": "at an NH₂ bonded to one Si, with that group's own hydrogen, from a start that also touches an NH bonded to two Si (as the search began, since a pair that it drew together doesn't meet on the path)", "bonds_to_form": ["H102–N117", "Hf106–N100"], "bonds_to_break": ["N100–H102"], "pairs_that_the_search_drew_together": ["Hf106–N67"], "bonds_free_to_break_or_stay": ["Hf106–N117"]}, "outcome": "One saddle was found on the path. The path's largest rise is from the path's end to the products apart.", "values": [{"quantity": "barrier", "definition": "The energy of the saddle less that of the adsorbed complex. The path itself starts 0.06 eV above the latter, and no barrier between those two was calculated.", "eV": {"r²SCAN+rVV10": 0.4, "HSE06-D3(BJ)": 0.37, "rev-vdW-DF2": 0.34, "RPBE": 0.4, "ωB97M-V": 0.49}, "agreement": "The slab's 4 methods with dispersion span 0.15 eV, or 37% of r²SCAN+rVV10's value.", "zero_point_term_to_add_eV": {"r²SCAN+rVV10": -0.1}}, {"quantity": "saddle's energy from the gas", "definition": "The energy of the saddle less that of the reactants apart. It's negative where the saddle lies below the gas's level.", "eV": {"r²SCAN+rVV10": -0.76, "HSE06-D3(BJ)": -0.89, "rev-vdW-DF2": -0.6, "RPBE": 1.43, "ωB97M-V": -0.77}, "agreement": "The slab's 4 methods with dispersion agree on the sign, and span 0.29 eV, or 38% of r²SCAN+rVV10's value. RPBE, without dispersion, has the opposite sign to r²SCAN+rVV10."}, {"quantity": "reverse barrier", "definition": "The energy of the saddle less that of the path's end.", "eV": {"r²SCAN+rVV10": 0.66, "HSE06-D3(BJ)": 0.64, "rev-vdW-DF2": 0.55, "RPBE": 0.41, "ωB97M-V": 0.86}, "agreement": "The slab's 4 methods with dispersion span 0.31 eV, or 47% of r²SCAN+rVV10's value.", "zero_point_term_to_add_eV": {"r²SCAN+rVV10": -0.14}}, {"quantity": "largest rise", "definition": "Each method's own largest rise from one state to a later one, between the reactants and the products, among the states that it calculated. In r²SCAN+rVV10 it's from the path's end to the products apart.", "eV": {"r²SCAN+rVV10": 0.7, "HSE06-D3(BJ)": 0.6, "rev-vdW-DF2": 0.54, "RPBE": 1.43, "ωB97M-V": 0.78}, "agreement": "The slab's 4 methods with dispersion span 0.24 eV, or 34% of r²SCAN+rVV10's value."}, {"quantity": "adsorption energy", "definition": "The energy of the adsorbed complex less that of the reactants apart. It's negative where the gas binds, before it reacts. Only places near the reacting sites were searched.", "eV": {"r²SCAN+rVV10": -1.16, "HSE06-D3(BJ)": -1.25, "rev-vdW-DF2": -0.94, "RPBE": 1.04, "ωB97M-V": -1.27}, "agreement": "The slab's 4 methods with dispersion agree on the sign, and span 0.33 eV, or 28% of r²SCAN+rVV10's value. RPBE, without dispersion, has the opposite sign to r²SCAN+rVV10."}, {"quantity": "reaction energy", "definition": "The energy of the products apart less that of the reactants apart. It's negative where the step releases energy. The surface after was relaxed from this path's end, and may not be in its lowest form.", "eV": {"r²SCAN+rVV10": -0.72, "HSE06-D3(BJ)": -0.93, "rev-vdW-DF2": -0.62, "RPBE": 0.3, "ωB97M-V": -0.85}, "agreement": "The slab's 4 methods with dispersion agree on the sign, and span 0.31 eV, or 43% of r²SCAN+rVV10's value. RPBE, without dispersion, has the opposite sign to r²SCAN+rVV10."}, {"quantity": "reaction energy to the lowest product found", "definition": "The same equation's energy, to the lowest product of a separate search over sites and conformers, which a learned potential proposed and DFT relaxed. No path to that product was calculated. This case's series take this value. Its route or site, before it relaxed: at an NH₂ bonded to one Si, with that group's own hydrogen, from a start that also touches an NH bonded to two Si. In it N67 is bonded to H88, Si60, Si52 and Hf106; N100 is bonded to H101, Si64 and Hf106; Hf106 is bonded to N126, N135, N100, N108, N67 and C107. It's the lower of the two in r²SCAN+rVV10, but in RPBE the product of the plain reaction energy lies lower.", "eV": {"r²SCAN+rVV10": -1.24, "HSE06-D3(BJ)": -1.41, "rev-vdW-DF2": -0.98, "RPBE": 0.88, "ωB97M-V": -1.42}, "agreement": "The slab's 4 methods with dispersion agree on the sign, and span 0.44 eV, or 35% of r²SCAN+rVV10's value. RPBE, without dispersion, has the opposite sign to r²SCAN+rVV10."}, {"quantity": "reaction energy before anything leaves", "definition": "The energy of the path's end less that of the reactants apart.", "eV": {"r²SCAN+rVV10": -1.42, "HSE06-D3(BJ)": -1.52, "rev-vdW-DF2": -1.15, "RPBE": 1.03, "ωB97M-V": -1.63}, "agreement": "The slab's 4 methods with dispersion agree on the sign, and span 0.48 eV, or 34% of r²SCAN+rVV10's value. RPBE, without dispersion, has the opposite sign to r²SCAN+rVV10."}, {"quantity": "desorption energy of what leaves", "definition": "The energy of the products apart less that of the path's end. It includes the surface's relaxation afterwards, and no barrier to it was searched for.", "eV": {"r²SCAN+rVV10": 0.7, "HSE06-D3(BJ)": 0.6, "rev-vdW-DF2": 0.54, "RPBE": -0.72, "ωB97M-V": 0.78}, "agreement": "The slab's 4 methods with dispersion agree on the sign, and span 0.24 eV, or 34% of r²SCAN+rVV10's value. RPBE, without dispersion, has the opposite sign to r²SCAN+rVV10."}], "rate_constants": {"about": "log₁₀ of rates in s⁻¹ over one saddle at one site, by harmonic transition-state theory. Each takes its method's energies, and r²SCAN+rVV10's quantum vibrations of the atoms that the zero-point terms cover, with those under 50 cm⁻¹ raised to that. The spread is that of the methods with dispersion. It isn't the whole error, since tunnelling, other paths, anharmonic motion and the other atoms' entropy are left out. None is given where a barrier is too low for the theory, or from a molecule that the method binds by under 3kT. They haven't been checked against measurements, and aren't rates of growth or etching.", "tables": [{"of": "From the adsorbed complex over the saddle. The molecule can desorb instead, so this doesn't rank gases by how readily they react. Another stretch of the step rises by more than this barrier, so the whole step can be slower.", "rates": [{"celsius": 100, "log10_per_second": {"r²SCAN+rVV10": 8.4, "HSE06-D3(BJ)": 8.8, "rev-vdW-DF2": 9.2, "RPBE": null, "ωB97M-V": 7.1}, "spread_in_decades": 2.1}, {"celsius": 200, "log10_per_second": {"r²SCAN+rVV10": 9.2, "HSE06-D3(BJ)": 9.6, "rev-vdW-DF2": 9.9, "RPBE": null, "ωB97M-V": 8.2}, "spread_in_decades": 1.7}, {"celsius": 300, "log10_per_second": {"r²SCAN+rVV10": 9.8, "HSE06-D3(BJ)": 10.1, "rev-vdW-DF2": 10.3, "RPBE": null, "ωB97M-V": 8.9}, "spread_in_decades": 1.4}, {"celsius": 400, "log10_per_second": {"r²SCAN+rVV10": 10.2, "HSE06-D3(BJ)": 10.4, "rev-vdW-DF2": 10.6, "RPBE": null, "ωB97M-V": 9.5}, "spread_in_decades": 1.1}]}, {"of": "Backwards from the path's end over the saddle. The molecule can desorb instead, so this doesn't rank gases by how readily they react.", "rates": [{"celsius": 100, "log10_per_second": {"r²SCAN+rVV10": 5.8, "HSE06-D3(BJ)": 6.1, "rev-vdW-DF2": 7.2, "RPBE": null, "ωB97M-V": 3.0}, "spread_in_decades": 4.2}, {"celsius": 200, "log10_per_second": {"r²SCAN+rVV10": 7.3, "HSE06-D3(BJ)": 7.5, "rev-vdW-DF2": 8.4, "RPBE": null, "ωB97M-V": 5.2}, "spread_in_decades": 3.2}, {"celsius": 300, "log10_per_second": {"r²SCAN+rVV10": 8.3, "HSE06-D3(BJ)": 8.5, "rev-vdW-DF2": 9.2, "RPBE": null, "ωB97M-V": 6.5}, "spread_in_decades": 2.7}, {"celsius": 400, "log10_per_second": {"r²SCAN+rVV10": 9.0, "HSE06-D3(BJ)": 9.2, "rev-vdW-DF2": 9.8, "RPBE": null, "ωB97M-V": 7.5}, "spread_in_decades": 2.3}]}]}, "states": {"about": "All of these are r²SCAN+rVV10's, unless a key names another method. An atom's number is its place in the cell, and a bonded neighbour is any atom within about 1.3 times the sum of the covalent radii, which at a saddle can be a mere contact. Energies count from the surface before the step, with any arriving gas far away. An imaginary wavenumber is from DFT's curvature along a direction that the optimiser's model gave, so its size is a lower limit. Stiff vibrations are the harmonic ones above 1300 cm⁻¹, of the atoms around the reacting bonds alone. Bader's charges are left out where their basins were doubtful, and on a slab with covalent bonds between like atoms, where their signs can mislead. Löwdin's are on another scale, and are too positive by the electrons that their orbitals miss, as their mean shows. A slab's gap and edges are those of the whole thin slab at its k-points, surface states and underside included, so they aren't the material's own. Where a molecule has no bound empty level, its LUMO is a state of its box. The dipole is the whole cell's, and is positive where its positive end is on top.", "in_order": [{"state": "the surface before the step", "is": "a minimum", "lengths_Å": {"N100–H102": 1.01}, "stiff_vibrations_per_cm": [1576, 3466, 3507, 3594], "bonded_neighbours_Å": {"N67": "H88 1.01, Si60 1.71, Si52 1.74", "N100": "H102 1.01, H101 1.01, Si64 1.74", "H102": "N100 1.01"}, "loewdin_charges_e": {"N67": -0.96, "N100": -0.89, "H102": 0.33, "mean of all atoms": 0.06}, "gap_eV": {"r²SCAN+rVV10": 3.77, "HSE06-D3(BJ)": 4.4}, "band_edges_from_the_vacuum_eV": {"r²SCAN+rVV10": {"highest_filled": -4.53, "lowest_empty": -0.76}, "HSE06-D3(BJ)": {"highest_filled": -5.15, "lowest_empty": -0.75}}, "dipole_e_Å": 0.48}, {"state": "the arriving gas", "is": "a molecule of HfC₈H₂₄N₄", "lengths_Å": {"Hf106–N117": 2.03}, "bonded_neighbours_Å": {"Hf106": "N135 2.03, N108 2.03, N117 2.03, N126 2.04", "N117": "C116 1.44, C118 1.45, Hf106 2.03"}, "loewdin_charges_e": {"Hf106": 1.31, "N117": -0.43, "mean of all atoms": 0.04}, "homo_lumo_gap_eV": {"r²SCAN+rVV10": 4.44, "HSE06-D3(BJ)": 4.79}}, {"state": "the adsorbed complex", "is": "a minimum off the path, the lowest that was found with the gas whole, which may lie at another site", "energy_eV": -1.16, "lengths_Å": {"Hf106–N117": 2.09, "Hf106–N97": 2.6, "Hf106–H99": 2.69}, "stiff_vibrations_per_cm": [1571, 3449, 3511, 3592], "bonded_neighbours_Å": {"N97": "H98 1.02, H99 1.02, Si63 1.79, Hf106 2.60", "H99": "N97 1.02", "Hf106": "N108 2.05, N135 2.05, N126 2.07, N117 2.09, N97 2.60", "N117": "C118 1.45, C116 1.45, Hf106 2.09"}, "loewdin_charges_e": {"N97": -0.84, "H99": 0.31, "Hf106": 1.32, "N117": -0.46, "mean of all atoms": 0.05}, "gap_eV": {"r²SCAN+rVV10": 3.36, "HSE06-D3(BJ)": 4.09}, "dipole_e_Å": 0.12, "other_bonds_since_the_reactants": "N97–Hf106 formed"}, {"state": "the path's start", "is": "a minimum", "energy_eV": -1.11, "lengths_Å": {"H102–N117": 2.46, "Hf106–N100": 2.53, "N100–H102": 1.02, "Hf106–N67": 4.17, "Hf106–N117": 2.08}}, {"state": "the saddle", "is": "a saddle", "energy_eV": -0.76, "lengths_Å": {"H102–N117": 1.33, "Hf106–N100": 2.37, "N100–H102": 1.27, "Hf106–N67": 4.04, "Hf106–N117": 2.23}, "angles_deg": {"N100–H102–N117": 149, "Hf106–N117–H102": 75, "H102–N100–Hf106": 70, "N117–Hf106–N100": 66}, "imaginary_wavenumber_per_cm": 1086, "stiff_vibrations_per_cm": [1572, 1660, 3463, 3467], "bonded_neighbours_Å": {"N67": "H88 1.02, Si60 1.73, Si52 1.75", "N100": "H101 1.02, H102 1.27, Si64 1.73, Hf106 2.37", "H102": "N100 1.27, N117 1.33, Hf106 2.27", "Hf106": "N135 2.03, N108 2.04, N126 2.06, N117 2.23, N100 2.37, H102 2.27", "N117": "H102 1.33, C118 1.45, C116 1.45, Hf106 2.23"}, "loewdin_charges_e": {"N67": -0.93, "N100": -0.93, "H102": 0.28, "Hf106": 1.32, "N117": -0.41, "mean of all atoms": 0.05}, "gap_eV": {"r²SCAN+rVV10": 3.56, "HSE06-D3(BJ)": 4.19}, "dipole_e_Å": 0.33}, {"state": "the path's end", "is": "a minimum", "energy_eV": -1.42, "lengths_Å": {"H102–N117": 1.02, "Hf106–N100": 2.13, "N100–H102": 2.83, "Hf106–N67": 4.09, "Hf106–N117": 2.45}, "stiff_vibrations_per_cm": [1421, 3420, 3443, 3489], "bonded_neighbours_Å": {"N67": "H88 1.01, Si60 1.71, Si52 1.75", "N100": "H101 1.02, Si64 1.72, Hf106 2.13", "H102": "N117 1.02", "Hf106": "N108 2.04, N135 2.07, N126 2.08, N100 2.13, N117 2.45", "N117": "H102 1.02, C118 1.47, C116 1.47, Hf106 2.45"}, "loewdin_charges_e": {"N67": -0.94, "N100": -0.96, "H102": 0.29, "Hf106": 1.35, "N117": -0.35, "mean of all atoms": 0.05}, "gap_eV": {"r²SCAN+rVV10": 3.49, "HSE06-D3(BJ)": 4.09}, "dipole_e_Å": 0.43}, {"state": "the surface after the step", "is": "a minimum", "lengths_Å": {"Hf106–N100": 2.05, "Hf106–N67": 3.96}, "stiff_vibrations_per_cm": [3408, 3543], "bonded_neighbours_Å": {"N67": "H88 1.01, Si60 1.72, Si52 1.75", "N100": "H101 1.02, Si64 1.73, Hf106 2.05", "Hf106": "N108 2.02, N135 2.03, N126 2.04, N100 2.05"}, "loewdin_charges_e": {"N67": -0.94, "N100": -0.93, "Hf106": 1.32, "mean of all atoms": 0.05}, "gap_eV": {"r²SCAN+rVV10": 3.69, "HSE06-D3(BJ)": 4.31}, "band_edges_from_the_vacuum_eV": {"r²SCAN+rVV10": {"highest_filled": -4.5, "lowest_empty": -0.81}, "HSE06-D3(BJ)": {"highest_filled": -5.13, "lowest_empty": -0.82}}, "dipole_e_Å": 0.51}, {"state": "the leaving gas", "is": "a molecule of C₂H₇N", "lengths_Å": {"H102–N117": 1.01}, "stiff_vibrations_per_cm": [1477, 3516], "bonded_neighbours_Å": {"H102": "N117 1.01", "N117": "H102 1.01, C116 1.45, C118 1.45"}, "loewdin_charges_e": {"H102": 0.31, "N117": -0.41, "mean of all atoms": 0.04}, "homo_lumo_gap_eV": {"r²SCAN+rVV10": 5.15, "HSE06-D3(BJ)": 5.6}}]}, "structures": {"about": "Positions in Å of the reacting groups and the atoms that hold them, with the vacuum along +z. The slab is periodic in its plane, so two bonded atoms may be printed a cell apart. The minima and saddles are r²SCAN+rVV10's.", "the path's start": "Si52 4.69 7.94 11.63; Si60 4.38 10.70 12.25; Si64 7.91 7.48 12.53; N67 5.27 9.25 12.66; H88 5.23 9.12 13.67; N100 7.01 7.36 14.05; H101 6.01 7.40 13.95; H102 7.20 6.44 14.45; Hf106 6.92 8.35 16.38; C107 9.27 10.22 15.86; N108 7.83 10.16 15.98; C109 7.29 11.44 16.38; H110 9.59 10.84 15.01; H111 9.74 10.63 16.77; H112 9.70 9.23 15.69; H113 7.65 11.74 17.37; H114 6.19 11.41 16.42; H115 7.57 12.23 15.67; C116 8.16 5.91 17.88; N117 8.19 6.74 16.69; C118 9.40 6.47 15.94; H119 9.01 6.10 18.54; H120 7.25 6.09 18.45; H121 8.18 4.84 17.62; H122 9.45 7.07 15.02; H123 9.47 5.41 15.63; H124 10.31 6.69 16.53; C125 5.45 8.19 19.17; N126 6.54 8.70 18.36; C127 7.56 9.29 19.20; H128 4.71 7.69 18.55; H129 4.95 9.00 19.73; H130 5.81 7.47 19.92; H131 8.39 9.67 18.60; H132 7.16 10.14 19.79; H133 7.97 8.57 19.92; C134 3.94 9.16 16.35; N135 4.89 8.14 15.94; C136 4.20 6.92 15.57; H137 4.46 10.04 16.74; H138 3.30 9.50 15.53; H139 3.28 8.80 17.15; H140 4.90 6.10 15.39; H141 3.52 6.59 16.38; H142 3.58 7.04 14.67", "the saddle": "Si52 4.70 7.95 11.62; Si60 4.38 10.70 12.25; Si64 7.89 7.49 12.56; N67 5.27 9.27 12.61; H88 5.45 9.11 13.60; N100 6.97 7.39 14.03; H101 6.07 6.95 13.83; H102 7.52 6.60 14.87; Hf106 6.84 8.30 16.21; C107 9.18 10.05 15.79; N108 7.75 10.11 15.99; C109 7.33 11.40 16.49; H110 9.52 10.69 14.96; H111 9.74 10.34 16.70; H112 9.50 9.04 15.51; H113 7.80 11.63 17.46; H114 6.25 11.44 16.63; H115 7.60 12.21 15.80; C116 7.39 5.34 16.91; N117 7.99 6.40 16.10; C118 9.44 6.32 16.09; H119 7.69 5.42 17.96; H120 6.30 5.41 16.88; H121 7.68 4.35 16.53; H122 9.84 6.94 15.27; H123 9.78 5.29 15.91; H124 9.89 6.66 17.03; C125 5.77 7.65 19.11; N126 6.77 8.27 18.27; C127 7.92 8.67 19.06; H128 4.91 7.35 18.52; H129 5.42 8.34 19.90; H130 6.16 6.76 19.63; H131 8.68 9.15 18.44; H132 7.65 9.38 19.85; H133 8.40 7.81 19.56; C134 3.96 9.28 16.56; N135 4.82 8.25 16.01; C136 4.04 7.12 15.53; H137 4.56 10.08 17.01; H138 3.32 9.74 15.80; H139 3.31 8.88 17.36; H140 4.69 6.28 15.25; H141 3.36 6.75 16.31; H142 3.44 7.37 14.65", "the path's end": "Si52 4.71 7.95 11.62; Si60 4.37 10.71 12.26; Si64 7.88 7.50 12.60; N67 5.27 9.29 12.59; H88 5.66 9.13 13.51; N100 7.02 7.48 14.08; H101 6.34 6.72 14.07; H102 9.72 7.19 14.90; Hf106 7.26 8.31 16.03; C107 9.30 10.60 15.81; N108 7.91 10.24 16.01; C109 7.16 11.37 16.54; H110 9.38 11.48 15.15; H111 9.80 10.85 16.76; H112 9.86 9.82 15.30; H113 7.53 11.67 17.53; H114 6.10 11.12 16.63; H115 7.24 12.24 15.87; C116 9.05 5.69 16.08; N117 9.39 7.11 15.86; C118 10.50 7.47 16.77; H119 8.70 5.58 17.11; H120 8.27 5.39 15.39; H121 9.92 5.05 15.92; H122 10.81 8.50 16.60; H123 11.36 6.81 16.62; H124 10.15 7.36 17.79; C125 6.69 6.61 18.60; N126 7.44 7.70 18.02; C127 8.11 8.46 19.04; H128 6.11 6.08 17.83; H129 5.98 6.96 19.36; H130 7.35 5.86 19.09; H131 8.68 9.29 18.60; H132 7.40 8.89 19.77; H133 8.82 7.85 19.62; C134 4.66 8.96 17.47; N135 5.20 8.41 16.24; C136 4.11 7.88 15.46; H137 5.45 9.33 18.13; H138 3.98 9.80 17.26; H139 4.09 8.21 18.03; H140 4.44 7.43 14.53; H141 3.55 7.11 16.02; H142 3.38 8.67 15.21"}, "notes_on_the_results": {"doubts": ["This path's product lies 0.5 eV above the lowest that was found in r²SCAN+rVV10, so the rise to it is this path's alone, and the step's may be far lower."]}, "run_times": ["search for the step's paths with the learned potential PET-MAD and D3(BJ) (142 atoms): 5,697 s on 16 vCPUs (Intel Xeon).", "first guesses at the step's saddles with the learned potential PET-MAD and D3(BJ) (142 atoms): 702 s on 16 vCPUs (AMD EPYC).", "searches for saddles and their ends with a learned potential, and not DFT, 3 runs (142 atoms): 30 to 227 s each on one shared H100.", "turning groups about their bonds, with no energies: 5 s on 4 vCPUs (AMD EPYC).", "relaxations with a learned potential, and not DFT, 2 runs (132 to 142 atoms): 34 to 58 s each on one shared H100.", "checks of the proposed structures with the learned potential PET-MAD and D3(BJ), 2 runs (142 atoms): 138 to 864 s each on 8 vCPUs (AMD EPYC).", "r²SCAN+rVV10 relaxation in our DFT code, with the learned potential PET-MAD choosing the steps, 10 runs (105 to 142 atoms): 44 to 201 s each on 16 vCPUs (AMD EPYC).", "r²SCAN+rVV10 single point in our DFT code, with a search for lower electronic states, 13 runs (105 to 142 atoms): 59 to 138 s each on 16 vCPUs (AMD EPYC, Intel Xeon).", "r²SCAN+rVV10 relaxation of a molecule in our DFT code, with the learned potential PET-MAD choosing the steps (37 atoms): 147 s on 16 vCPUs (AMD EPYC).", "r²SCAN+rVV10 single point of a molecule in our DFT code, with a search for lower electronic states (37 atoms): 45 s on 16 vCPUs (AMD EPYC).", "r²SCAN+rVV10 search for saddles and their ends in our DFT code, with the learned potential PET-MAD choosing the steps (142 atoms): 2,191 s on 16 vCPUs (Intel Xeon).", "search for the lowest product with the learned potential PET-MAD and D3(BJ) (142 atoms): 897 s on 16 vCPUs (AMD EPYC).", "r²SCAN+rVV10 relaxation of a molecule in our DFT code, with the learned potential PET-MAD choosing the steps, 2 runs (10 atoms): 15 to 32 s each on 8 vCPUs (AMD EPYC, Intel Xeon).", "r²SCAN+rVV10 single point of a molecule in our DFT code, with a search for lower electronic states, 2 runs (10 atoms): 17 to 23 s each on 8 vCPUs (AMD EPYC).", "rev-vdW-DF2 single point in our DFT code, with a search for lower electronic states, 2 runs (105 to 132 atoms): 33 to 40 s each on 16 vCPUs (AMD EPYC).", "RPBE single point in our DFT code, with a search for lower electronic states, 2 runs (105 to 132 atoms): 27 to 40 s each on 16 vCPUs (AMD EPYC).", "HSE06-D3(BJ) single point in our DFT code, with a search for lower electronic states, 2 runs (105 to 132 atoms): 11 to 13 s each on one H200.", "ωB97M-V single point in our DFT code, with a search for lower electronic states, 2 runs (105 to 132 atoms): 18 to 19 s each on one H200.", "rev-vdW-DF2 single point of a molecule in our DFT code, with a search for lower electronic states (37 atoms): 27 s on 16 vCPUs (AMD EPYC).", "RPBE single point of a molecule in our DFT code, with a search for lower electronic states (37 atoms): 30 s on 16 vCPUs (Intel Xeon).", "HSE06-D3(BJ) single point of a molecule in our DFT code, with a search for lower electronic states (37 atoms): 12 s on one H200.", "ωB97M-V single point of a molecule in our DFT code, with a search for lower electronic states (37 atoms): 19 s on one H200.", "rev-vdW-DF2 single point of a molecule in our DFT code, with a search for lower electronic states (10 atoms): 26 s on 8 vCPUs (AMD EPYC).", "RPBE single point of a molecule in our DFT code, with a search for lower electronic states (10 atoms): 17 s on 8 vCPUs (AMD EPYC).", "HSE06-D3(BJ) single point of a molecule in our DFT code, with a search for lower electronic states (10 atoms): 31 s on 8 vCPUs (AMD EPYC).", "ωB97M-V single point of a molecule in our DFT code, with a search for lower electronic states (10 atoms): 70 s on 8 vCPUs (AMD EPYC).", "rev-vdW-DF2 single points on 4 structures in our DFT code, with a search for lower electronic states (142 atoms): 244 s on 16 vCPUs (AMD EPYC).", "RPBE single points on 4 structures in our DFT code, with a search for lower electronic states (142 atoms): 321 s on 16 vCPUs (Intel Xeon).", "HSE06-D3(BJ) single points on 4 structures in our DFT code, with a search for lower electronic states (142 atoms): 46 s on one H200.", "ωB97M-V single points on 4 structures in our DFT code, with a search for lower electronic states (142 atoms): 94 s on one H200.", "r²SCAN+rVV10 force constants by finite differences in our DFT code, 6 runs (37 to 142 atoms): 311 to 829 s each on 16 vCPUs (AMD EPYC, Intel Xeon).", "r²SCAN+rVV10 force constants by finite differences in our DFT code (10 atoms): 120 s on 8 vCPUs (AMD EPYC)."]}